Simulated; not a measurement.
{"formula": "V3W6Cr2", "space_group": "C2/m", "property": "electric field gradients and quadrupole couplings", "method": {"name": "r²SCAN", "program": "dft", "known_error": "In our tests on 74 crystals, none a known magnet or with a U, 83 quadrupole couplings lay typically 10% from the measured ones, but small ones can be far off, and in four salts with nearly degenerate d orbitals Fe's Mössbauer splittings were mostly 1.6 to 3 times too large."}, "notes": ["The gradients are for atoms at rest. Vzz is the tensor's principal value of largest size. A coupling is the size of eQVzz/h, for the isotope's tabulated quadrupole moment Q (Stone, IAEA, INDC(NDS)-0833, 2021). A site's number counts its element's sites in the structure's order.", "Spin–orbit coupling is left out, which can move the gradients at and beside W. In our tests it moved some heavy elements' by next to nothing, and Bi's in Bi₂Se₃ by over half.", "We haven't compared a gradient at W1, W2 and W3 with measurement, so the known error doesn't cover it.", "The gradients are those of the magnetic state, whose order, uneven filling of the orbitals or slight distortion can give a site a gradient or an asymmetry that the structure's symmetry forbids. Where it makes a site's atoms differ, the largest is given. An NQR line leaves out the hyperfine field of that order, which would split it.", "The remaining notes are on the crystal's structure and ground state.", "r²SCAN puts the magnetic metals Cr, Fe and Co too low in energy beside many of their compounds, so one that has been made can seem unstable, most of all where that element is among its competing phases.", "r²SCAN can give a metal moments that are too large, or that the real one lacks, and can choose the wrong order."], "caution": "Some of these results are doubtful; see the notes after them.", "structure": {"cell": {"a": 27.844, "b": 4.336, "c": 2.674, "beta": 94.03}, "sites": [["V", "2a", 0, 0, 0], ["V", "4i", 0.1802, 0, 0.4564], ["W", "4i", 0.0885, 0, 0.7279], ["W", "4i", 0.2732, 0, 0.1819], ["W", "4i", 0.3652, 0, 0.9063], ["Cr", "4i", 0.4577, 0, 0.6371]], "relaxed_in": "r²SCAN", "starting_structure": "a calculated one from the Alexandria database"}, "values": {"sites": {"V1": {"Vzz_1e21_V_per_m2": -1.52, "asymmetry": 0.21, "Vzz_axis": "at 48° to its shortest bond (to W)", "isotope": "51V", "quadrupole_coupling_size_MHz": 1.91, "highest_NQR_line_MHz": 0.407}, "V2": {"Vzz_1e21_V_per_m2": 0.45, "asymmetry": 0.92, "Vzz_axis": "at 85° to its shortest bond (to W)", "isotope": "51V", "quadrupole_coupling_size_MHz": 0.567, "highest_NQR_line_MHz": 0.11}, "W1": {"Vzz_1e21_V_per_m2": -6.42, "asymmetry": 0.5}, "W2": {"Vzz_1e21_V_per_m2": -2.23, "asymmetry": 0.58}, "W3": {"Vzz_1e21_V_per_m2": 4.16, "asymmetry": 0.47}, "Cr": {"Vzz_1e21_V_per_m2": 0.64, "asymmetry": 0.96, "isotope": "53Cr", "quadrupole_coupling_size_MHz": 2.32, "highest_NQR_line_MHz": 1.32}}}, "ground_state": {"method": "r²SCAN", "program": "dft", "energy_above_hull_meV_per_atom": 74, "magnetic_order": "antiferromagnetic"}, "notes_on_the_results": {"notes": ["At V2, a coarser mesh of k-points changes the gradient by 6%.", "By Löwdin's projections, V1's d orbitals hold 3.93 electrons, and dxy + dx²−y² − (dxz + dyz)/2 − dz² is −0.02, with z along the axis of Vzz; V2's d orbitals hold 3.93 electrons, and dxy + dx²−y² − (dxz + dyz)/2 − dz² is 0.00, with z along the axis of Vzz. These counts move charge from anions to cations, so they compare only between sites with like neighbours, and to about 0.03 electron. A positive imbalance makes Vzz more positive, but uneven p orbitals, which aren't counted, often outweigh it.", "At W1, W2, W3 and Cr, a coarser mesh of k-points may change the gradient by up to a quarter, or by 0.04 × 10²¹ V/m² where it is small.", "Where the asymmetry is near 1, Vzz's sign and axis say little."]}, "run_times": {"this_property": ["r²SCAN single point with electric field gradients, 2 runs (22 atoms, spin-polarised): 62 s (288 k-points) and 3.7 min (675 k-points) on 16 vCPUs.", "r²SCAN single point (22 atoms, 324 k-points, spin-polarised): 71 s on 16 vCPUs (AMD EPYC).", "Together these used 94 vCPU-minutes."]}}